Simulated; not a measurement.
{"formula": "Rb3ScSb2Te6", "space_group": "C2/m", "property": "effective masses", "method": {"name": "r²SCAN+rVV10 without spin–orbit coupling or phonons, as the bare bands' conductivity masses, averaged over each edge's carriers at 300 K", "program": "The DFT code and BoltzTraP2 26.3.1", "known_error": "In our tests against HSE06 with spin–orbit coupling, r²SCAN's mean masses were 8% off for the electrons of 12 semiconductors and 13% off for the holes of nine, which were mostly too light."}, "notes": ["A carrier's mass is the harmonic mean over directions.", "The distance to the next band is the least at one k-point, among the states within 0.1 eV of the edge.", "Spin–orbit coupling on its heavy atoms can change the masses markedly.", "Values are capped at 50 mₑ. A heavier mass is only rough, and the interpolation's noise can make it far too light.", "Coordinates of k are in the reciprocal axes of the conventional cell.", "The remaining notes are on the crystal's structure and ground state.", "The gap in r²SCAN+rVV10 is typically 20 to 30% too narrow, by our tests.", "With spin–orbit coupling a gap in r²SCAN+rVV10 is usually too narrow, so it needn't be nearer the real one than the gap without."], "values": {"electron_mass_mₑ": 0.55, "electron_masses_by_direction_mₑ": {"along a": 0.38, "along b": 0.38, "normal to the ab plane": 7.5}, "electron_density_of_states_mass_mₑ": 1.5, "effective_density_of_conduction_states_at_300_K_per_cm3": 4.8e+19, "conduction_bottom_at": "zone-boundary point k = (0, 0, 0.5)", "distance_to_the_next_conduction_band_eV": 0.23, "hole_mass_mₑ": 0.51, "hole_masses_by_direction_mₑ": {"along b": 0.32, "along a": 0.37, "normal to the ab plane": "over 50"}, "hole_density_of_states_mass_mₑ": 3.8, "effective_density_of_valence_states_at_300_K_per_cm3": 1.8e+20, "valence_top_at": "zone-boundary point k = (0.5, 0.5, −0.5)", "distance_to_the_next_valence_band_eV": 0.32}, "structure": {"cell": {"a": 7.684, "b": 13.303, "c": 8.79, "beta": 106.93}, "sites": [["Rb", "2a", 0, 0, 0], ["Rb", "4g", 0, 0.3287, 0], ["Sc", "2d", 0, 0.5, 0.5], ["Sb", "4h", 0, 0.1661, 0.5], ["Te", "4i", 0.2436, 0, 0.6969], ["Te", "8j", 0.2259, 0.3389, 0.695]], "relaxed_in": "r²SCAN+rVV10", "starting_structure": "a calculated one from the Alexandria database"}, "ground_state": {"method": "r²SCAN+rVV10", "program": "dft", "energy_above_hull_meV_per_atom": 0, "magnetic_order": "none"}, "notes_on_the_results": {"notes": ["Holes, whose edge lies at the zone-boundary point k = (0.5, 0.5, −0.5): 0.32 mₑ along b, 0.37 along a and 56 normal to the ab plane, with a harmonic mean of 0.51. Their density-of-states mass, with all bands and valleys, is 3.76 mₑ. At the edge's own wavevector, the next band lies 0.81 eV lower. Among the states within 0.1 eV of the edge, that vertical distance falls to about 0.32 eV.", "The interpolation failed our checks on a uniform k-mesh of 160 points, so these masses are from one of 360, with any finer points near the band edges."]}, "run_times": {"this_property": ["r²SCAN+rVV10 single point with band energies, 12 runs (12 atoms, 3×3×3 k-mesh): from 9 s (bands at 85 k-points) to 63 s (bands at 320 k-points) on 16 vCPUs, summing to 6.9 min.", "r²SCAN+rVV10 single point with band energies (12 atoms, 3×3×3 k-mesh, bands at 1 k-point): 14 s on 4 vCPUs (Intel Xeon).", "BoltzTraP2, band interpolation and Boltzmann transport (12 atoms, 5 bands, 666 irreducible k-points): 27 s on 4 vCPUs (Intel Xeon).", "BoltzTraP2, band interpolation and Boltzmann transport (12 atoms, 5 bands, 2,306 irreducible k-points): 1.8 min on 32 vCPUs (AMD EPYC).", "Together these used 2.9 vCPU-hours."]}}